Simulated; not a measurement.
{"formula": "Y3Ru3Zn8", "space_group": "Immm", "property": "optical response and colour of a metal", "method": {"name": "r²SCAN", "program": "dft", "known_error": "In our tests on 21 metals, its reflectance near 633 nm missed the measured one by 4 percentage points in the median, but by 19 to 28 in copper, TiN and AuAl₂, and in an earlier test by 38 in VN."}, "notes": ["The spectrum is that of independent particles, without local fields or spin–orbit coupling. The free electrons' damping isn't calculated, but taken as 0.1 eV. The transitions between bands are smeared by 0.1 eV, and their lifetimes, which would smooth peaks and dips, are left out.", "A reflectance is a flat surface's at normal incidence, and the colour is that of its mirror reflection in daylight. They and ε are means over polarisations. The film is free-standing and has that mean ε, and the sunlight is AM1.5G. The sphere is far smaller than the wavelength, and a value for a range is a mean over photon energy.", "The lowest plasmon is taken as the first energy at which ε₁ rises through zero with an ε₂ under 2, or under 5 if that zero is sharp. The strongest peak of energy loss can lie far higher. Over 8 eV ε₁ often grazes zero, so the plasmon can be many eV wide, and another zero could have counted. Its energy hasn't been tested against measurement."], "structure": {"cell": {"a": 4.254, "b": 8.994, "c": 12.569}, "sites": [["Y", "2a", 0, 0, 0], ["Y", "4i", 0, 0, 0.3026], ["Ru", "2d", 0.5, 0, 0.5], ["Ru", "4h", 0, 0.1744, 0.5], ["Zn", "8l", 0, 0.2806, 0.1301], ["Zn", "8l", 0, 0.3589, 0.3449]], "relaxed_in": "r²SCAN", "starting_structure": "a calculated one from the Alexandria database"}, "values": {"unscreened_plasma_energy_of_free_electrons_eV": 3.1, "least_unscreened_plasma_energy_over_polarisations_eV": 2.47, "polarisation_of_plasmon_and_onset": "along a", "lowest_plasmon_eV": 13.98, "interband_onset_eV": null, "reflectance_percent": {"450 nm": 59, "550 nm": 63, "633 nm": 64, "650 nm": 64}, "permittivity_at_633_nm": {"ε1": -8.7, "ε2": 21}, "interband_ε2": {"0.5 eV": 95, "0.75 eV": 72, "1 eV": 57, "1.25 eV": 43, "1.5 eV": 31, "2 eV": 21, "3 eV": 9.3, "5 eV": 7.0}, "plasmonic_quality_−ε1/ε2_at_633_nm": 0.41, "colour_CIELAB": {"L*": 83, "a*": -1, "b*": 4, "C*": 4}, "sunlight_absorbed_by_an_opaque_piece_percent": 34, "daylight_through_a_10_nm_film_percent": 22, "width_of_hyperbolic_range_eV": 0.0, "absorption_of_a_small_sphere_in_water_um2_per_um3": {"400 to 700 nm": 19, "700 to 1350 nm": 3.9}, "mean_interband_ε2_from_800_to_2500_nm": 57}, "ground_state": {"method": "r²SCAN", "program": "dft", "energy_above_hull_meV_per_atom": 23, "magnetic_order": "none"}, "notes_on_the_results": {"notes": ["The free electrons' plasma energy is 3.10 eV (4.1 along a, 2.5 along b and 2.5 along c). The plasmon is given for light polarised along a, where the crystal conducts best. That polarisation's ε₁ first rises through zero at 3.81 eV, but with an ε₂ of 6.9 that is too damped to count as a plasmon. The lowest zero that is sharp, or has little loss, is the plasmon at 13.98 eV.", "For light polarised along a, the ε₂ of the transitions between bands is already over 1 at 0.3 eV, the lowest energy that is looked at, so no onset is given. A clear window, in which it stays under 1 just above the plasmon, is looked for only where the plasmon lies under 5 eV.", "At 633 nm, depending on the polarisation, it reflects 64% along a, 66% along b and 61% along c, a contrast of 5 points.", "The absorption of a small sphere of it in water has no strong, clear peak between 0.5 and 5 eV, but rises to 71 μm² per μm³ by 5 eV. The sphere's plasmon needs ε₁ near −3.5 and a small ε₂.", "From 3.81 eV to 4.60 eV, ε₁ is negative for one polarisation and positive for another, and that is the widest of several such stretches. But to count as hyperbolic it has to be larger in size than ε₂ in both, and no such range is 0.05 eV wide. Within that stretch it comes nearest at 4.40 eV, where ε is 1.1 + 8.0i along a, −2.1 + 7.3i along b and −0.70 + 6.1i along c."]}, "run_times": {"this_property": ["r²SCAN single point with independent-particle optics (14 atoms, 288 k-points, 144-point k-mesh for the optics, 192 bands, k·p interpolation between the k-points): 2.8 min on 4 vCPUs (AMD EPYC)."]}}